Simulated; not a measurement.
{"formula": "RbSrFe2Br8", "space_group": "P1", "property": "orbital make-up of the electronic states", "method": {"name": "r²SCAN+U+rVV10 (U = 2.5 eV on Fe), with Löwdin's projections of the states", "program": "our DFT code", "known_error": "In our tests on eleven compounds of Cr to Ni, VASP's U, which acts on other orbitals than our DFT code's, gave the d states 1 to 9 points more of the valence edge, in one made the lowest empty state another band's, and moved the d states' centre up by up to 0.4 eV and the anion's p down by up to 0.6 in the five where those were compared, while another choice of orbitals often changes a share by 10 to 60% of itself."}, "notes": ["Our DFT code projects the states on free atoms' orbitals, made orthogonal by Löwdin's method, and our own script averages over energy, so counts and shares are approximate.", "A shell's centre is the mean energy of the middle 80% of its filled states, over all its element's atoms, and its marks are the means around their 10% and 90% points. Its count includes its share of the bonds, so a formally empty shell has one too.", "Energies are from the valence-band top, and states are counted down to −12 eV, or −17 for Rb 4p and Br 4p. A shell may have gaps between its marks, so its centre is a mean and needn't be a level. Weight in a distant band can pull a mark far out, and the centre too.", "The U lowers the filled states of the shell that it acts on and raises the empty ones, so these figures depend on its size.", "The shares of the highest filled and the lowest empty state are means over any states that are degenerate with them. Those within 0.3 eV can differ, since a flatter band nearby can outweigh that state.", "The rest of the states lies in shells that aren't named, such as most elements' outer s, or in no orbital, as between the atoms. Most metals' empty p shells aren't projected on, so their neighbours' counts and shares take in part of that weight.", "The empty d shell of Sr is projected on for the shares, and not for the counts.", "The d shell of Sr is wide enough to take in part of the neighbours' states, so its weight in the filled states can be too high.", "These states are calculated without spin–orbit coupling, which would split Br 4p and Rb 4p.", "The remaining notes are on the crystal's structure and ground state.", "In our tests on five chlorides and bromides, the gap in r²SCAN with a U was up to 1.5 eV too narrow.", "r²SCAN+U+rVV10 can choose the wrong magnetic order, or give one to a crystal that really has none.", "With a U, an order of the d orbitals can distort a crystal far more than it really does."], "caution": "The crystal's structure or ground state is in some doubt; see the notes after the results.", "values": {"filled_shells": {"Rb 4p": {"electrons_per_atom": 6.0, "centre_eV": -9.95, "lower_mark_eV": -10.0, "upper_mark_eV": -9.9}, "Fe 3d": {"electrons_per_atom": 6.1, "centre_eV": -5.02, "lower_mark_eV": -7.3, "upper_mark_eV": -1.2}, "Br 4p": {"electrons_per_atom": 5.6, "centre_eV": -2.31, "lower_mark_eV": -4.0, "upper_mark_eV": -1.1}}, "shares_within_0.3_eV_of_the_valence_band_top_percent": {"Fe 3d": 72, "Br 4p": 25, "Sr 4d": 1, "the rest": 1}, "shares_within_0.3_eV_of_the_conduction_band_bottom_percent": {"Fe 3d": 77, "Br 4p": 20, "the rest": 2}, "shares_of_the_highest_filled_state_percent": {"Fe 3d": 71, "Br 4p": 27, "Sr 4d": 1, "the rest": 1}, "shares_of_the_lowest_empty_state_percent": {"Fe 3d": 75, "Br 4p": 23, "the rest": 2}}, "structure": {"cell": {"a": 6.159, "b": 6.469, "c": 11.21, "alpha": 86.59, "beta": 86.35, "gamma": 65.02}, "sites": [["Rb", "1a", 0, 0, 0], ["Sr", "1a", 0.9294, 0.095, 0.4636], ["Fe", "1a", 0.2436, 0.3649, 0.2288], ["Fe", "1a", 0.624, 0.5868, 0.7195], ["Br", "1a", 0.1789, 0.7525, 0.2735], ["Br", "1a", 0.2375, 0.8899, 0.7015], ["Br", "1a", 0.3925, 0.243, 0.0293], ["Br", "1a", 0.4342, 0.1113, 0.4034], ["Br", "1a", 0.5923, 0.238, 0.7035], ["Br", "1a", 0.765, 0.6067, 0.9037], ["Br", "1a", 0.8257, 0.3922, 0.2388], ["Br", "1a", 0.8957, 0.5851, 0.5594]], "relaxed_in": "r²SCAN+U+rVV10 (U = 2.5 eV on Fe)", "starting_structure": "a calculated one from the Alexandria database"}, "ground_state": {"method": "r²SCAN+U+rVV10", "program": "our DFT code", "energy_above_hull_meV_per_atom": 54, "magnetic_order": "antiferromagnetic"}, "notes_on_the_results": {"notes": ["The highest energy at which Rb 4p holds most of the states is −9.86 eV, and the next band begins 2.50 eV above that.", "The remaining notes are on the crystal's structure and ground state.", "The crystal's relaxation began in space group P-3 with 12 atoms in the primitive cell, and didn't keep that symmetry.", "The electrons with a U may settle in several states, and this is the lowest that a search found in this cell."]}, "run_times": {"this_property": ["Our DFT code, r²SCAN+U+rVV10 single point with density of states, 2 runs (24 atoms, 45 k-points, 225-point k-mesh for the density of states, spin-polarised): 3.2 to 11 min each on 16 vCPUs.", "Of these, the runs added for the analysis of the shells (methods run: r²SCAN+U+rVV10) used 2.9 vCPU-hours.", "Of these, the runs added for the analysis of the band edges (methods run: r²SCAN+U+rVV10) used 51 vCPU-minutes.", "A calculation may also rest on runs that weren't added for it."]}}